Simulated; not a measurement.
{"reaction": "VI2 → VI + I", "what": "Loss of I from vanadium diiodide as a radical, in the gas", "about": "Each species is calculated as one uncharged molecule in vacuum, in its lowest form found, whatever its form in a real solid, liquid or vapour. Molecules are chosen to fill series, and some have never been made.", "series": ["Loss of I from MI2 as a radical, in the gas", "Loss of X from VX2 as a radical, in the gas", "Loss of I from VIₙ as a radical, in the gas"], "method": {"program": "The DFT code, in Gaussian basis sets, with all electrons and scalar relativity (X2C).", "structures": "Shapes, conformers and spins were searched with the learned potential OrbMol-v2. The lowest few of each spin were then relaxed in PBE0-D3(BJ), which also gave the harmonic vibrations. That used x2c-TZVPPall on C and H, and the energies' basis on other atoms.", "energies": "Single points on those structures, each with a search for lower electronic states, in x2c-TZVPPall (quadruple zeta from K on) with added diffuse functions, and with no counterpoise correction. Open shells are unrestricted, and so is a singlet where that lowers it. Each species has the spin that is lowest in ωB97M-V, which is the main method. ωB97M(2) is a double hybrid. Its second-order term can fail badly for a partly filled d shell, above all in the first row.", "CCSD(T)": "On restricted Hartree–Fock orbitals, in x2c-TZVPPall, plus MP2's change on going to x2c-QZVPPall with added diffuse functions. Hf to Hg instead have cc-pwCVTZ-PP and cc-pwCVQZ-PP, with core potentials. The valence is correlated, with any shells just under it, and the rest is frozen. It isn't extrapolated to a complete basis. Where CCSD(T)'s reference wasn't Hartree–Fock's lowest determinant, both runs of MP2 kept that reference, by maximum overlap. ", "thermal_terms": "An ideal gas at 1 bar, of rigid rotors with PBE0-D3(BJ)'s unscaled harmonic vibrations. The entropy of modes under about 100 cm⁻¹ is damped by Grimme's formula. Only one conformer counts, so entropies and free energies of floppy molecules are rough. All the methods share these terms, and the spin–orbit shift.", "charges_and_bond_orders": "Intrinsic charges and spin populations come from the DFT code's own form of intrinsic atomic orbitals, and bond orders are Wiberg–Mayer indices in similar orbitals.", "spin_orbit_coupling": "Its shift is that of self-consistent two-component PBE0, in a triple-zeta basis with spin–orbit core potentials on heavy atoms. A light degenerate radical has its first-order lowering instead, and a free F, Cl or Br atom has its hydride's shift plus that lowering (an atom's from the DFT code's built-in PBE atom)."}, "check_against_measurements": "On 30 measured transition metals' bond enthalpies (nearly all to F, Cl or methyl, and none of them to Zr or Hf), ωB97M-V is off by a mean of 18 kJ/mol (4.8%), and passes the marks that were set beforehand. Its changes between like molecules are 23% off, and 47 of the 49 clear ones have the right sign. The other methods' mean errors are PBE0-D3(BJ) 3.7%, r²SCAN-D4 6.2%, ωB97M(2) 5.3%, CCSD(T) 3.8% on 25. CCSD(T)'s leaves out 1 case with a free Cu atom or opposed spins, withheld by a rule made after this check showed that such values can be far off.", "check_of_the_search": "Of 139 random reactions that were searched again, with 2.5 times the effort and other random starts, 0 of 263 species and 2 of 32 saddles came out over 4 kJ/mol lower. The largest fall in a barrier was 41 kJ/mol (13%). The reaction enthalpies moved by a mean of 0.1 kJ/mol (0.04%). That leaves out 1 whose repeat hadn't ended.", "doubts": ["Some of these results are doubtful; see the notes after them."], "products_less_reactants": {"enthalpy_at_298_K_kJ_per_mol": {"ωB97M-V": 301.7, "PBE0-D3(BJ)": 312.3, "r²SCAN-D4": 316.7, "ωB97M(2)": 329.0, "CCSD(T)": 337.2}, "agreement": "The 5 values agree on its sign. They span 35 kJ/mol, or 12% of ωB97M-V's.", "its_parts_kJ_per_mol": {"ωB97M-V electronic energy": 333.8, "spin–orbit shift": -31.7, "PBE0-D3(BJ) zero-point energy": -1.8, "heating to 298 K": 1.4}, "PBE0-D3(BJ)_entropy_at_298_K_J_per_mol_K": 127, "ωB97M-V_Gibbs_energy_at_1_bar_kJ_per_mol": {"298 K": 264, "500 K": 236, "700 K": 208}, "D3(BJ)_dispersion's_part_of_PBE0's_value_kJ_per_mol": 4.4}, "the_broken_bond_in_PBE0-D3(BJ)": {"ligand": "I", "distances_Å": {"V–I": 2.552}, "bond_order": 0.87, "relaxed_force_constant_N_per_m": 153, "ligand's_intrinsic_charge_e": -0.47, "ligand's_Bader_charge_e": -0.59, "electronic_energy_to_part_the_unrelaxed_fragments_kJ_per_mol": 344, "their_relaxation_afterwards_kJ_per_mol": {"the rest": 0, "the ligand": 0}}, "ceilings_on_the_rate": {"method": "A rough ceiling, as no path was searched: the equilibrium constant, times the rate at which the two products would rejoin if every collision of hard spheres 5 Å across did so, and at most kT/h. A barrier to rejoining, a change of spin or the need to line up makes the real rate lower, perhaps by powers of ten. It's the forward rate alone, in the high-pressure limit, so a small molecule at a reactor's pressure can be far slower, and a surface far faster. The rates aren't checked against measurements, and an error of 10 kJ/mol changes one 8-fold at 300 °C. The methods share their entropies, whose error can be tenfold too, and isn't in the spread.", "200 °C": {"log10_of_the_rate_per_s": {"ωB97M-V": -16.8, "PBE0-D3(BJ)": -18.0, "r²SCAN-D4": -18.5, "ωB97M(2)": -19.8, "CCSD(T)": -20.7}, "spread_across_methods_in_powers_of_ten": 3.9, "in_ωB97M-V": {"set_by": "the products' parting", "ΔH_kJ_per_mol": 301, "log10_of_the_prefactor_of_exp(−ΔH/RT)_per_s": 16.5}}, "300 °C": {"log10_of_the_rate_per_s": {"ωB97M-V": -11.0, "PBE0-D3(BJ)": -11.9, "r²SCAN-D4": -12.3, "ωB97M(2)": -13.4, "CCSD(T)": -14.2}, "spread_across_methods_in_powers_of_ten": 3.2, "in_ωB97M-V": {"set_by": "the products' parting", "ΔH_kJ_per_mol": 301, "log10_of_the_prefactor_of_exp(−ΔH/RT)_per_s": 16.5}}, "400 °C": {"log10_of_the_rate_per_s": {"ωB97M-V": -6.8, "PBE0-D3(BJ)": -7.7, "r²SCAN-D4": -8.0, "ωB97M(2)": -9.0, "CCSD(T)": -9.6}, "spread_across_methods_in_powers_of_ten": 2.8, "in_ωB97M-V": {"set_by": "the products' parting", "ΔH_kJ_per_mol": 301, "log10_of_the_prefactor_of_exp(−ΔH/RT)_per_s": 16.5}}}, "species": [{"species": "VI2", "name": "vanadium diiodide", "formula": "I2V", "spin": "quartet", "⟨S²⟩_in_ωB97M-V": 3.764, "spins_tried": ["doublet", "quartet"], "electronic_energies_of_other_low_spins_over_this_one_kJ_per_mol": {"broken-symmetry doublet (a mixture of spins, with ⟨S²⟩ = 1.66 in ωB97M-V)": {"ωB97M-V": 80.6, "PBE0-D3(BJ)": 81.7, "r²SCAN-D4": 83.1, "ωB97M(2)": 81.4}}, "starts_relaxed": {"by the learned potential": 14, "by DFT, until clearly higher": 6}, "in_PBE0-D3(BJ)": {"bonds_to_the_centre": [{"ligand": "I", "count": 2, "distances_Å": {"V–I": 2.551}, "bond_order": 0.87, "relaxed_force_constant_N_per_m": 153, "ligand's_intrinsic_charge_e": -0.47}], "angles_degrees": {"I–V–I": [180]}, "centre's_charge_e": {"intrinsic": 0.95, "Bader": 1.19}, "centre's_intrinsic_spin_population": 3.17, "dipole_moment_D": 0.0, "highest_filled_level_eV": -7.57, "orbital_gap_eV": 4.16, "zero_point_energy_kJ_per_mol": 3.3, "entropy_at_298_K_J_per_mol_K": 327, "strongest_harmonic_infrared_bands_[cm⁻¹,km/mol]": [[341, 134]], "atoms_Å": "V 0.000 0.000 0.000; I -2.145 0.531 1.276; I 2.145 -0.530 -1.276"}}, {"species": "VI", "name": "vanadium monoiodide", "formula": "IV", "spin": "quintet", "⟨S²⟩_in_ωB97M-V": 6.01, "spins_tried": ["singlet", "triplet", "quintet"], "electronic_energies_of_other_low_spins_over_this_one_kJ_per_mol": {"broken-symmetry triplet (a mixture of spins, with ⟨S²⟩ = 2.88 in ωB97M-V)": {"ωB97M-V": 60.9, "PBE0-D3(BJ)": 84.8, "r²SCAN-D4": 85.3, "ωB97M(2)": 62.5}}, "starts_relaxed": {"by the learned potential": 22, "by DFT, until clearly higher": 3}, "in_PBE0-D3(BJ)": {"bonds_to_the_centre": [{"ligand": "I", "count": 1, "distances_Å": {"V–I": 2.577}, "bond_order": 0.8, "relaxed_force_constant_N_per_m": 137, "ligand's_intrinsic_charge_e": -0.55}], "centre's_charge_e": {"intrinsic": 0.55, "Bader": 0.64}, "centre's_intrinsic_spin_population": 4.02, "dipole_moment_D": 4.92, "highest_filled_level_eV": -5.66, "orbital_gap_eV": 3.11, "zero_point_energy_kJ_per_mol": 1.5, "entropy_at_298_K_J_per_mol_K": 273, "strongest_harmonic_infrared_bands_[cm⁻¹,km/mol]": [[253, 18]], "atoms_Å": "V 0.000 0.000 0.000; I 0.539 0.901 2.353"}}, {"species": "I", "name": "iodine atom", "formula": "I", "smiles": "[I]", "spin": "doublet", "⟨S²⟩_in_ωB97M-V": 0.753}], "notes_on_the_results": {"doubts": ["ωB97M-V's reaction energy is 35 kJ/mol below CCSD(T)'s 369 (both electronic), so the main value is unsure.", "The DFT code warned of VI2 in CCSD(T) (reference not lowest), so that method's value is less sure.", "CCSD(T) is unsure for VI, whose T1 diagnostic is 0.061."]}, "run_times": ["search over shapes, conformers and spins, with the learned potential OrbMol-v2, 2 runs (2 to 3 atoms): 11 to 17 s each on 4 vCPUs (AMD EPYC).", "PBE0-D3(BJ) relaxations and vibrations, in the DFT code, 3 runs (1 to 3 atoms): 6 to 2,566 s each on 4 vCPUs (AMD EPYC).", "single points in four functionals, with PBE0's charges and bond orders, in the DFT code, 5 runs (1 to 3 atoms): 7 to 830 s each on 4 vCPUs (AMD EPYC).", "PBE0 single points without and with spin–orbit coupling, in the DFT code, 3 runs (1 to 3 atoms): 4 to 74 s each on 4 vCPUs (AMD EPYC).", "CCSD(T) in a triple-zeta basis, and MP2 in a quadruple-zeta one, in the DFT code, 2 runs (3 atoms): 182 to 376 s each on 8 vCPUs (AMD EPYC, Intel Xeon).", "CCSD(T) in a triple-zeta basis, and MP2 in a quadruple-zeta one, in the DFT code, 2 runs (1 to 2 atoms): 5 to 91 s each on 4 vCPUs (AMD EPYC).", "PBE0-D3(BJ) single points of the two unrelaxed fragments, in the DFT code (2 atoms): 21 s on 4 vCPUs (AMD EPYC)."]}